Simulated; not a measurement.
{"formula": "Ba2TaNbO6", "space_group": "Fm-3m", "property": "magnetic moments under pressure", "method": {"name": "r²SCAN, from cells of slightly less and more volume with the shape and atoms relaxed, at 0 K", "program": "dft", "known_error": "In our tests of r²SCAN on three strongly magnetic metals, the net moment's fall with pressure was within 12% of the measured one in two of them, but three times too small in YFe₂, and in 29 crystals whose d ln m/d ln V was 1 or more, another meta-GGA found no magnetic order in half, and typically differed by a factor of two in the rest."}, "notes": ["The values leave out spin–orbit coupling.", "The remaining notes are on the crystal's structure and ground state.", "Without a U, r²SCAN can turn an insulating oxide or halide with moments into a metal.", "r²SCAN can give a metal moments that are too large, or that the real one lacks, and can choose the wrong order."], "caution": "Some of these results are doubtful; see the notes after them.", "structure": {"cell": {"a": 8.198}, "sites": [["Ba", "8c", 0.25, 0.25, 0.25], ["Ta", "4a", 0, 0, 0], ["Nb", "4b", 0.5, 0.5, 0.5], ["O", "24e", 0.2474, 0, 0]], "relaxed_in": "r²SCAN", "starting_structure": "a calculated one from the Alexandria database"}, "values": {"log_moment_slope_with_log_volume": null, "hydrostatic_bulk_modulus_GPa": 182}, "ground_state": {"method": "r²SCAN", "program": "dft", "energy_above_hull_meV_per_atom": 18, "magnetic_order": "antiferromagnetic", "kind_of_order_is_decided_in_this_method": false}, "notes_on_the_results": {"notes": ["With 2% less and more volume (steps of 0.02 in ln V), and the shape and atoms relaxed, in the same magnetic order, the pressure changes by +3.82 and −3.44 GPa, which is a bulk modulus of 182 GPa.", "The moments are too weak for a slope, at 0.032 μB per atom. From the squeezed cell to the stretched one, the integral of the spin density's size is 0.000, 0.032 and 0.049 μB per atom.", "Its elastic constants give a hydrostatic bulk modulus of 172 GPa instead, so the modulus and any slopes are rough.", "The remaining notes are on the crystal's structure and ground state.", "The magnetic order is undecided, since the lowest states are too close to rank with confidence."]}, "run_times": {"this_property": ["r²SCAN relaxation in a fixed cell, 6 runs (20 atoms, 360 k-points, spin-polarised): from 17 s to 60 s (both of those: 3 steps) on 16 vCPUs, summing to 2.7 min."]}}